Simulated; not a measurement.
{"formula": "RbBaGaF6", "space_group": "P-31c", "property": "spin–orbit splittings at the band edges", "method": {"name": "r²SCAN with spin–orbit coupling", "program": "dft", "known_error": "In our tests on 11 semiconductors with no atom heavier than tellurium, r²SCAN's split-off energies were typically 5% under the measured ones (in Carrier and Wei, arXiv:cond-mat/0403409), while its gaps are usually too narrow, and its spin splittings have had only one test against measurement (Sakano et al., arXiv:1205.3005)."}, "notes": ["The bands, and so the gap, were made self-consistent with spin–orbit coupling, with no atom moved.", "The crystal has an inversion, which with time reversal keeps every level twofold, so no band's spins are split.", "Coordinates of k are in the reciprocal axes of the conventional cell.", "The remaining notes are on the crystal's structure and ground state.", "The gap of a halide in r²SCAN is typically 25 to 35% too narrow, by our tests."], "values": {"r²SCAN_gap_without_the_coupling_eV": 6.72, "r²SCAN_gap_with_the_coupling_eV": 6.72, "valence_top_at": "near k = (0.67, −0.33, 0.33)", "conduction_bottom_at": "Γ", "valence_spin_splitting_meV": 0, "valence_spin_splitting_coefficient_α_eV_Å": 0, "conduction_spin_splitting_meV": 0, "conduction_spin_splitting_coefficient_α_eV_Å": 0}, "structure": {"cell": {"a": 6.44, "c": 8.575}, "sites": [["Rb", "2b", 0, 0, 0], ["Ba", "2c", "1/3", "2/3", 0.25], ["Ga", "2d", "2/3", "1/3", 0.25], ["F", "12i", 0.0846, 0.4231, 0.6282]], "relaxed_in": "r²SCAN", "starting_structure": "a calculated one from the Alexandria database"}, "ground_state": {"method": "r²SCAN", "program": "dft", "energy_above_hull_meV_per_atom": 69, "magnetic_order": "none"}, "notes_on_the_results": {"notes": ["Without the coupling, neither edge is a threefold level that lies clear of the other bands, so no split-off energy is given."]}, "run_times": {"this_property": ["r²SCAN+SOC single point with band energies (18 atoms, 48 k-points, with a search for the band edges over many further k-points): 18 s on 16 vCPUs (Intel Xeon)."]}}